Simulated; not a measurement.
{"formula": "SrZn2SnGe", "space_group": "I4mm", "property": "relaxed structure and formation energy", "method": {"name": "r²SCAN", "program": "dft", "known_error": "On alloys and other crystals with few anions or none in our tests, it missed measured formation enthalpies by 0.05 eV per atom and volumes by 1.5% on average. Its competing phases and elements may have used any of our builds. Put on one zero, their energies agreed within 0.13 meV per atom in nine of ten, but about one magnetic run in fifty ended in another state."}, "notes": ["A learned potential took the relaxation's first steps, and DFT finished it. No distortion of lower symmetry was looked for, except any that an order of spins or orbitals brings, so the crystal may be unstable against one.", "The values with spin–orbit coupling rest on a further run, with no atom moved. All the others leave it out.", "The hull is built from a list of measured and predicted phases of these elements, in the same method. Most of those were relaxed by a learned potential and then loosely by DFT, which in a few left the potential's cell as it was.", "The states at the Fermi level are averaged over about 0.1 eV.", "Our list of phases has no other structure of this formula, so none was compared.", "r²SCAN puts grey tin, the reference for Sn, about 0.1 eV per atom too far below white tin, the metal (against the real difference in Mehl et al., arXiv:2010.07168). So a metal's formation energy can be about 0.1 eV too high for each Sn atom, as our fit to measured intermetallics also finds, with a wide scatter. That changes its energy above the hull only where elemental Sn is a competing phase."], "structure": {"cell": {"a": 4.534, "c": 10.942}, "sites": [["Sr", "2a", 0, 0, 0], ["Zn", "4b", 0, 0.5, 0.2373], ["Sn", "2a", 0, 0, 0.3732], ["Ge", "2a", 0, 0, 0.6196]], "relaxed_in": "r²SCAN", "before_relaxation": {"source": "a calculated one from the Open Quantum Materials Database", "space_group": "I4mm", "cell": {"a": 4.53, "c": 11.16}, "sites": [["Sr", "2a", 0, 0, 0], ["Zn", "4b", 0, 0.5, 0.2364], ["Sn", "2a", 0, 0, 0.3745], ["Ge", "2a", 0, 0, 0.6198]]}}, "values": {"formation_energy_eV_per_atom": -0.377, "energy_above_hull_meV_per_atom": 33, "cohesive_energy_eV_per_atom": 2.75, "band_gap_eV": 0.0, "states_at_fermi_level_per_eV_per_atom": 0.21, "unenhanced_sommerfeld_coefficient_mJ_per_K2_per_mol_of_atoms": 0.49, "density_g_per_cm3": 6.05, "volume_Å3_per_atom": 22.5, "magnetic_order": "none", "formation_energy_with_spin_orbit_eV_per_atom": -0.378, "band_gap_with_spin_orbit_eV": 0.0, "states_at_fermi_level_with_spin_orbit_per_eV_per_atom": 0.21, "dimensions_of_bonding": 3, "is_polar": true, "nearest_neighbours_Å": {"Zn–Ge": 2.61, "Sn–Ge": 2.7, "Sr–Zn": 3.45}, "neighbours": {"Sr": "8 Zn (4 at 3.45 and 4 at 3.66 Å), 4 Ge at 3.46 Å and 4 Sn at 3.49 Å [1 more Sn at 4.08 Å]", "Zn": "2 Ge at 2.61 Å, 2 Sn at 2.71 Å, 4 Zn at 3.21 Å and 4 Sr (2 at 3.45 and 2 at 3.66 Å)", "Sn": "1 Ge at 2.70 Å, 4 Zn at 2.71 Å and 4 Sr at 3.49 Å [1 more Sr at 4.08 Å]", "Ge": "4 Zn at 2.61 Å, 1 Sn at 2.70 Å and 4 Sr at 3.46 Å"}, "lowest_mixture_of_other_formulas": [{"formula": "SrZn2Ge2", "space_group": "I4/mmm", "share_of_atoms": 0.5, "formation_energy_eV_per_atom": -0.42, "structure_is_from": "the Materials Project"}, {"formula": "SrZn2Sn2", "space_group": "P2_1/m", "share_of_atoms": 0.5, "formation_energy_eV_per_atom": -0.401, "structure_is_from": "the Materials Project"}], "energy_above_that_mixture_meV_per_atom": 33}, "notes_on_the_results": {"notes": ["The formation energy is relative to fcc Sr (ferromagnetic in r²SCAN, unlike the real metal; the moments lower that metal by about 8 meV per Sr atom), hcp Zn, grey Sn and diamond Ge.", "No lower state came from starting with parallel spins.", "Its electrons could fill whole bands, but these overlap the next by at least 0.72 eV."]}, "run_times": {"relaxation_and_ground_state": ["The learned potential PET-MAD, first guess at the structure, which DFT may not use (5 atoms): 11 s on 4 vCPUs (AMD EPYC).", "r²SCAN single point, 5 runs (5 atoms): from 6 s (288 k-points, light settings) to 12 s (864 k-points) on 4 vCPUs (AMD EPYC), summing to 46 s.", "r²SCAN relaxation (5 atoms, 400 k-points, 6 steps): 13 s on 4 vCPUs (AMD EPYC).", "r²SCAN single point with band energies (5 atoms, 400 k-points, bands at 184 k-points): 24 s on 4 vCPUs (AMD EPYC).", "r²SCAN single point with density of states (5 atoms, 243 k-points, 1,944-point k-mesh for the density of states): 20 s on 4 vCPUs (AMD EPYC).", "r²SCAN+SOC single point with density of states (5 atoms, 243 k-points, 1,944-point k-mesh for the density of states): 15 s on 16 vCPUs (AMD EPYC).", "Together these used 12 vCPU-minutes."]}}